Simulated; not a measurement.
{"formula": "Ag2Mo2O7", "space_group": "P-1", "property": "relaxed structure and ground state", "method": {"name": "PBE+U (U = 4.38 eV on Mo)", "program": "dft", "in_general": "The crystal is relaxed with density functional theory in a plane-wave PAW code, using PBE+U, with spin. That is PBE, a GGA functional, with Dudarev's U of 2.4 eV on V, 2.8 eV on Cr, 3.9 eV on Mn, 3.5 eV on Fe, 3.32 eV on Co, 6.2 eV on Ni, 4.38 eV on Mo and 6.2 eV on W. DFT starts from a learned potential's guess (PET-MAD or PET-OMat) where that lies near the starting structure, and from the starting structure too where the guess goes far. A few collinear magnetic orders are tried wherever a moment survives, and the relaxation keeps the starting symmetry unless such an order, or an order of the orbitals, lowers it. All this is at 0 K, for perfectly ordered crystals, without zero-point energy, spin–orbit coupling or long-range dispersion forces. Each U acts on the metal's d orbitals, made orthogonal to its neighbours' orbitals. The values are those that Wang et al. use (2021, Sci. Rep. 11, 15496), but we refitted V's, Cr's and Fe's to measured enthalpies, since theirs act on other orbitals and are too strong on these. With a U the d electrons can settle in several states. So where a magnetic ion's electrons have a choice of orbitals, or a magnet has little or no gap, the DFT code searches for the lowest state within the cell. Where its orbitals have less symmetry than the crystal, the atoms are free to follow.", "caveats": ["The reference energies of O₂, F₂, Cl₂ and each metal with a U, and most values of U, were fitted to measured formation enthalpies, which may have included this crystal's."]}, "structure": {"cell": {"a": 6.083, "b": 7.944, "c": 7.667, "alpha": 116.43, "beta": 93.43, "gamma": 100.95}, "sites": [["Ag", "2i", 0.3753, 0.3131, 0.2988], ["Ag", "2i", 0.1742, 0.7013, 0.5086], ["Mo", "2i", 0.1709, 0.7028, -0.0036], ["Mo", "2i", 0.3561, 0.2727, 0.7708], ["O", "2i", 0.1024, 0.363, 0.9112], ["O", "2i", 0.0523, 0.6246, 0.747], ["O", "2i", 0.2596, 0.0335, 0.7156], ["O", "2i", 0.2681, 0.2843, 0.5533], ["O", "2i", 0.3367, 0.7079, 0.2519], ["O", "2i", 0.2366, 0.9497, 0.0967], ["O", "2i", 0.5396, 0.3737, 0.0714]], "relaxed_in": "PBE+U (U = 4.38 eV on Mo)", "starting_structure": "a measured one from the Crystallography Open Database", "before_relaxation": {"space_group": "P-1", "cell": {"a": 6.095, "b": 7.501, "c": 7.681, "alpha": 110.4, "beta": 93.3, "gamma": 113.5}, "sites": [["Ag", "2i", 0.2155, 0.2216, 0.2331], ["Ag", "2i", 0.2273, 0.7375, 0.5378], ["Mo", "2i", 0.2421, 0.7284, 0.0444], ["Mo", "2i", 0.3292, 0.3298, 0.7517], ["O", "2i", 0.0767, 0.3845, 0.8954], ["O", "2i", 0.1474, 0.7607, 0.8422], ["O", "2i", 0.1593, 0.0566, 0.6684], ["O", "2i", 0.2477, 0.4015, 0.5714], ["O", "2i", 0.3591, 0.6328, 0.2653], ["O", "2i", 0.3736, 0.9849, 0.2223], ["O", "2i", 0.4912, 0.3297, 0.03]]}}, "values": {"volume_Å3_per_atom": 14.6, "density_g_per_cm3": 5.37, "formation_energy_eV_per_atom": -1.491, "band_gap_eV": 1.51, "least_direct_gap_eV": 1.59, "magnetic_order": "none"}, "measured": ["The calculation began from the structure of COD 4027813 (Journal of the Chemical Society. Dalton Transactions, Inorganic Chemistry, page 1316, 1976)."], "notes_on_the_results": {"notes": ["Relaxed Ag₂Mo₂O₇: space group P-1, 22 atoms in the primitive cell, 14.60 Å³ per atom, 5.37 g/cm³", "Neighbours: Ag1 has 4 O (2 at 2.19 to 2.25 and 2 at 2.53 to 2.77 Å, the nearest two 170° apart) and 2 Ag at 3.08 and 3.19 Å [AgO₄, with angles of 84 to 170°; 1 more O at 3.17 Å]. Ag2 has 5 O at 2.27 to 2.74 Å and 1 Ag at 3.08 Å. Mo1 has 6 O (5 at 1.71 to 2.13 and 1 at 2.42 Å) [MoO₆ octahedron, uneven bonds, angles 72 to 105°]. Mo2 has 6 O at 1.72 to 2.44 Å [MoO₆ octahedron, uneven bonds, angles 73 to 105°]. O1 has 3 Mo (1 at 1.92, 1 at 2.00 and 1 at 2.42 Å, the nearest two 147° apart). O2 has 1 Mo at 1.78 Å and 3 Ag (1 at 2.29, 1 at 2.50 and 1 at 2.77 Å). O3 and O6 have 1 Mo at 1.71 to 1.72 Å and 1 Ag at 2.32 to 2.53 Å (Mo–O–Ag 154 to 169°). O4 has 1 Mo at 1.77 Å and 2 Ag at 2.19 and 2.74 Å. O5 has 2 Mo at 1.87 and 2.13 Å and 1 Ag at 2.27 Å. O7 has 3 Mo (1 at 1.99, 1 at 2.22 and 1 at 2.44 Å) and 1 Ag at 2.25 Å. The shortest Mo–Mo distance is 3.22 Å and Ag–Mo 3.66 Å.", "DFT ends in this structure both from the starting structure and from a learned potential's guess.", "Formation energy: −1.491 eV per atom, from fcc Ag (space group Fm-3m), Mo's fitted energy and O₂'s fitted energy.", "Magnetism: no moments survive from a start with parallel spins.", "Occupations of the d shells' natural orbitals, out of 1 for each spin, with U = 4.38 eV on Mo: Mo1, 0.42, 0.41, 0.39 × 2, 0.36 in both spins; Mo2, 0.42, 0.41, 0.40 × 2, 0.36 in both spins.", "Band gap (PBE+U): 1.51 eV, indirect, from a point near k = (0.3, 0.26, −0.28) to a point near k = (0.22, −0.48, 0.12). The least direct gap is 1.59 eV, at a point near k = (0.24, −0.53, 0.17). Here k is in the reciprocal axes of the conventional cell."]}, "run_times": {"this_calculation": ["The learned potential PET-MAD, first guess at the structure, which DFT may not use (22 atoms): 15 s on 4 vCPUs (AMD EPYC).", "PBE+U single point, 2 runs (22 atoms, 36 k-points, spin-polarised): 28 s each on 4 vCPUs (AMD EPYC).", "PBE+U single point (22 atoms, 120 k-points): 9 s on 16 vCPUs (AMD EPYC).", "PBE+U relaxation, 4 runs (22 atoms): from 6 s (36 k-points, 2 steps) to 24 s (24 k-points, 14 steps) on 16 vCPUs, summing to 58 s.", "PBE+U single point with band energies, 3 runs (22 atoms, 120 k-points): from 10 s (bands at 30 k-points) to 15 s (bands at 141 k-points) on 16 vCPUs (AMD EPYC), summing to 39 s.", "Together these used 33 vCPU-minutes."]}}